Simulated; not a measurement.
{"formula": "RbNaPuS3", "space_group": "P2_1/m", "property": "band gap", "method": {"name": "HSE06, without phonons or spin–orbit coupling", "program": "dft", "known_error": "We have no test on such magnets, and in our tests on four magnetic dioxides of actinides HSE06 missed the measured gap by 0.3 eV on average."}, "notes": ["The least direct gap is taken within one spin.", "Spin–orbit coupling, which is left out, splits a partly filled f shell, and may change this gap markedly.", "Coordinates of k are in the reciprocal axes of the conventional cell.", "The remaining notes are on the crystal's structure and ground state.", "A partly filled 5f shell has several states in r²SCAN, and a calculation can end in one that is up to 0.1 eV per atom above the lowest, with another gap and another ranking of the magnetic orders.", "r²SCAN puts the filled 5f levels of plutonium too high and the empty ones too low, so the real gap may be much wider than r²SCAN's.", "r²SCAN+rVV10 can choose the wrong magnetic order, or give one to a crystal that really has none."], "caution": "The crystal's structure or ground state is in some doubt; see the notes after the results.", "structure": {"cell": {"a": 8.057, "b": 4.099, "c": 9.822, "beta": 89.83}, "sites": [["Rb", "2e", 0.0643, 0.25, 0.3272], ["Na", "2e", 0.7078, 0.25, 0.0073], ["Pu", "2e", 0.4316, 0.25, 0.6775], ["S", "2e", 0.1731, 0.25, 0.8273], ["S", "2e", 0.4263, 0.25, 0.1841], ["S", "2e", 0.6877, 0.25, 0.4854]], "relaxed_in": "r²SCAN+rVV10", "starting_structure": "a calculated one from the Alexandria database"}, "values": {"band_gap_eV": 1.6, "gap_type": "indirect, but nearly direct", "valence_top_at": "zone-boundary point k = (0, 0, 0.5)", "conduction_bottom_at": "zone-boundary point k = (0.5, 0, 0.5)", "least_direct_gap_eV": 1.62, "least_direct_gap_at": "zone-boundary point k = (0, 0, 0.5)", "band_gap_with_spin_orbit_eV": null}, "ground_state": {"method": "r²SCAN+rVV10", "program": "dft", "energy_above_hull_meV_per_atom": 51, "band_gap_eV": 0.58, "band_gap_with_spin_orbit_eV": 0.51, "magnetic_order": "ferromagnetic", "kind_of_order_is_decided_in_this_method": false}, "notes_on_the_results": {"notes": ["Both edges belong to the majority spin.", "HSE06 with spin–orbit coupling isn't set up here for magnets. The change that the coupling makes in r²SCAN+rVV10 would leave a gap of 1.53 eV, but what it does to this partly filled shell there needn't hold in HSE06.", "The remaining notes are on the crystal's structure and ground state.", "The ground state's moments on plutonium are the spins alone, without the orbital moments that spin–orbit coupling brings. The real moments on plutonium, and their order, may be quite different, or they may vanish.", "The magnetic order is undecided, since the lowest states are too close to rank with confidence."]}, "run_times": {"this_property": ["HSE06 single point with band energies, 2 runs (12 atoms, 30 k-points, bands at 9 k-points, spin-polarised): 5.3 to 5.4 min each on 16 vCPUs (Intel Xeon).", "PBEsol+U single point, 2 runs (12 atoms, 8 k-points, spin-polarised): 9 to 70 s each on 4 vCPUs (Intel Xeon).", "PBEsol+U search for the lowest filling of the orbitals (12 atoms, 8 k-points, spin-polarised, light settings): 2.2 min on 4 vCPUs (Intel Xeon).", "Together these used 3.1 vCPU-hours."]}}